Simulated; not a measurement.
{"formula": "KNd2NbO6", "space_group": "C2/m", "property": "effective masses", "method": {"name": "r²SCAN without spin–orbit coupling or phonons, as the bare bands' conductivity masses, averaged over each edge's carriers at 300 K", "program": "Our DFT code and BoltzTraP2 26.3.1", "known_error": "We have no test with 4f electrons in the core, and in our tests against HSE06 with spin–orbit coupling, r²SCAN's mean masses were 8% off for the electrons of 12 semiconductors and 13% off for the holes of nine, which were mostly too light."}, "notes": ["A carrier's mass is the harmonic mean over directions.", "The distance to the next band is the least at one k-point, among the states within 0.1 eV of the edge.", "Real 4f levels, which are left out, can lie within the gap, and then take the place of a band edge.", "Coordinates of k are in the reciprocal axes of the conventional cell.", "The remaining notes are on the crystal's structure and ground state.", "Nd is calculated as trivalent, with its 4f electrons held in the core, so their moment and levels are left out. Its PAW file is pslibrary's, regenerated with an added f projector that was set by agreement with VASP.", "The gap in r²SCAN is usually too narrow, but the 4f levels that are left out, above all Pr's and Tb's, can really lie inside a wide gap, and make the real one narrower still."], "structure": {"cell": {"a": 12.594, "b": 5.717, "c": 8.751, "beta": 105.9}, "sites": [["K", "4i", 0.1151, 0, 0.4794], ["Nd", "4i", 0.1296, 0, 0.9293], ["Nd", "4i", 0.4111, 0, 0.7958], ["Nb", "4i", 0.3415, 0, 0.298], ["O", "4g", 0, 0.2507, 0], ["O", "4i", 0.325, 0, 0.5], ["O", "8j", 0.0483, 0.2676, 0.7071], ["O", "8j", 0.2359, 0.2331, 0.168]], "relaxed_in": "r²SCAN", "starting_structure": "a calculated one from the Materials Project"}, "values": {"electron_mass_mₑ": 1.7, "electron_masses_by_direction_mₑ": {"along b": 1.1, "at 3° from [10−1]": 1.6, "at 24° from [101]": 5.2}, "electron_density_of_states_mass_mₑ": 2.0, "effective_density_of_conduction_states_at_300_K_per_cm3": 7.2e+19, "conduction_bottom_at": "zone-boundary point k = (1, 0, −0.5)", "distance_to_the_next_conduction_band_eV": 0.15, "hole_mass_mₑ": 2.5, "hole_masses_by_direction_mₑ": {"along b": 1.5, "at 4° from the normal to the bc plane": 2.3, "at 4° from c": 15}, "hole_density_of_states_mass_mₑ": 2.8, "effective_density_of_valence_states_at_300_K_per_cm3": 1.2e+20, "valence_top_at": "Γ", "distance_to_the_next_valence_band_eV": 0.07}, "ground_state": {"method": "r²SCAN", "program": "our DFT code", "energy_above_hull_meV_per_atom": 0, "magnetic_order_without_4f_moments": "none"}, "run_times": {"this_property": ["Our DFT code, r²SCAN single point with band energies, 5 runs (20 atoms, 30 k-points): from 10 s (bands at 57 k-points) to 27 s (bands at 320 k-points) on 16 vCPUs (AMD EPYC), summing to 1.7 min.", "BoltzTraP2, band interpolation and Boltzmann transport (20 atoms, 9 bands, 485 irreducible k-points): 9 s on 4 vCPUs (AMD EPYC).", "Together these used 28 vCPU-minutes."]}}